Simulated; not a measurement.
{"material": "amorphous Si₉₁Ti₉ oxide", "nominal_atomic_percent": {"O": 66.67, "Si": 30.33, "Ti": 3.0}, "how_its_cells_were_made": "The learned potential PET-MAD-S 1.6 cooled 6 melts of about 99 atoms (starting temperature 4100 to 4400 K) at 91 to 98 K/ps, with its pressure corrected to DFT's, to 45% of their starting temperature, and then to 300 K in a few ps. VASP, in r²SCAN+rVV10 without spin, then relaxed each glass's atoms and volume at 0 K. Springs kept the hot anions from pairing. So fast a quench leaves more disorder than a real glass has, and the composition may really crystallise or unmix.", "cell": "Number 6 of 6. One cell's values scatter about the glass's.", "atoms_in_the_cell": {"O": 66, "Si": 30, "Ti": 3}, "structure": {"method": "A learned potential's quench, last relaxed in r²SCAN+rVV10 by our DFT code.", "cubic_cell_side_angstrom": 11.521, "positions_angstrom": {"O": [[11.13, 4.35, 6.01], [6.64, 2.25, 5.59], [5.66, 10.82, 0.23], [0.39, 9.09, 7.18], [8.72, 0.66, 4.43], [7.73, 6.72, 1.63], [3.93, 0.59, 5.97], [3.13, 10.23, 11.04], [6.67, 4.34, 2.08], [2.43, 7.65, 8.09], [9.59, 1.0, 10.84], [7.64, 2.35, 0.56], [0.41, 1.15, 8.9], [9.57, 5.75, 9.32], [1.48, 0.03, 6.79], [5.56, 2.57, 7.99], [5.83, 8.29, 11.17], [11.1, 1.89, 6.61], [5.54, 9.11, 2.19], [2.07, 5.06, 5.26], [9.51, 8.83, 6.02], [7.02, 8.6, 6.63], [6.46, 4.65, 6.45], [11.1, 5.89, 4.06], [0.47, 6.66, 6.53], [6.21, 11.45, 4.75], [1.87, 1.63, 4.79], [2.19, 2.25, 2.32], [10.13, 7.83, 1.82], [9.04, 7.63, 11.01], [9.17, 3.6, 2.39], [7.84, 9.3, 1.05], [6.12, 0.1, 7.44], [3.35, 5.24, 7.66], [11.06, 3.75, 8.58], [8.93, 8.12, 8.42], [5.58, 7.84, 4.55], [7.03, 1.96, 3.02], [4.83, 7.25, 7.02], [4.18, 3.49, 5.92], [1.75, 3.3, 7.16], [4.76, 9.73, 6.17], [11.08, 10.56, 5.04], [0.97, 8.88, 0.94], [4.71, 0.48, 9.6], [0.72, 8.61, 3.46], [5.17, 6.51, 2.4], [8.86, 3.36, 10.05], [7.21, 1.31, 9.64], [10.4, 11.05, 7.46], [5.84, 5.69, 0.02], [8.66, 4.31, 4.9], [3.69, 1.16, 0.36], [7.07, 6.67, 9.47], [8.45, 6.41, 6.43], [0.21, 3.43, 3.68], [11.43, 1.05, 3.1], [0.49, 10.69, 10.77], [2.29, 8.21, 5.54], [10.47, 10.24, 2.32], [1.82, 11.28, 1.47], [1.05, 1.8, 0.02], [2.38, 10.56, 4.43], [3.32, 8.34, 3.2], [8.69, 4.0, 7.53], [4.42, 6.73, 9.57]], "Si": [[7.66, 3.06, 2.02], [0.11, 0.6, 7.43], [6.23, 9.4, 0.77], [8.46, 7.95, 6.88], [1.07, 2.11, 3.48], [10.69, 9.82, 6.43], [3.77, 6.72, 8.1], [5.91, 1.13, 8.69], [2.17, 8.97, 4.13], [5.77, 6.85, 10.42], [2.22, 1.29, 1.04], [8.7, 7.89, 1.04], [6.36, 5.81, 1.55], [1.65, 10.19, 0.27], [8.3, 1.97, 10.65], [7.18, 1.21, 4.45], [1.42, 7.91, 6.87], [9.54, 4.22, 8.88], [4.31, 11.41, 11.06], [5.3, 11.25, 6.09], [0.51, 5.56, 5.36], [11.35, 8.87, 2.13], [5.69, 3.22, 6.49], [8.06, 4.85, 6.31], [2.87, 4.26, 6.47], [5.54, 8.33, 6.08], [8.65, 7.04, 9.58], [4.89, 7.94, 3.1], [2.42, 0.28, 5.48], [0.14, 3.31, 7.14]], "Ti": [[11.4, 0.84, 10.57], [10.13, 4.3, 3.81], [10.24, 11.4, 3.7]]}}, "density": {"method": "The volume that VASP's r²SCAN+rVV10 gave after the learned potential's quench.", "known_error": "It was 4% from the measured density (root mean square) in 45 oxide glasses and dense films.", "g_per_cm3": 2.22}, "thermal_conductivity": {"method": "Calculated by the harmonic theory of Allen and Feldman, in r²SCAN+rVV10 without spin, by our plane-wave PAW DFT code. That relaxed the cell's atoms again at its volume, to 0.003 eV/Å, and found its force constants by perturbation theory, at 500 eV and Γ. They were interpolated to 4×4×4 wavevectors, with the long-ranged forces of the Born charges. A mode's diffusivity sums its couplings to the others by the heat flux, and we gave that sum's delta function a Gaussian's standard deviation of 1.5 meV, which is four spacings of the lower half of the modes. The modes have Bose–Einstein statistics, and the structure is frozen at every temperature. Anharmonicity, the long free paths of sound waves, any electrons' heat and a film's interfaces are left out.", "known_error": "It usually reads low, and it failed its check on films. For about 55 bulk oxide glasses at room temperature, it gave a median 0.8 of the measured value, and 0.65 to 1.1 for eight in ten. About a quarter of those were measured as diffusivities, which we multiplied by our own heat capacities. For 19 oxide and nitride films the median was 0.8 too, but that range was 0.5 to 1.6, and it predicted the changes between one laboratory's films no better than assuming none. In–Zn and In–Ga–Zn oxides read 0.45 to 0.75, and no oxide of Hf or Zr could be checked. Other temperatures are nearly unchecked, and the cold values can be much lower still, as Si₃N₄'s was at 100 K.", "at_300_k_w_per_m_k": 0.909, "along_x_y_and_z_at_300_k_w_per_m_k": [1.04, 0.785, 0.903], "by_temperature_w_per_m_k": {"100 K": 0.461, "150 K": 0.638, "200 K": 0.758, "250 K": 0.845, "300 K": 0.909, "400 K": 0.996, "500 K": 1.05, "600 K": 1.09}}, "dielectric_response": {"method": "Perturbation theory in r²SCAN+rVV10 by our DFT code, on a shifted 2×2×2 mesh, with the ions' part from the harmonic modes at Γ. One soft mode can dominate that part in a cell.", "known_error": "These weren't themselves checked against measurements. In 356 oxide cells both constants were a median 2% above those of a method in VASP, whose static constant erred by about 25% against measured oxides. That one was 1.6 to 1.8 times too high for five of nine films with much La or Zr, and only 0.4 to 0.6 of the four highest measured constants, those of Nb₂O₅, SrTa₂O₆, LaLuO₃ and a bismuth borate.", "electronic_dielectric_constant": 2.22, "static_dielectric_constant": 4.05, "mean_born_charges_e": {"O": -1.65, "Si": 3.28, "Ti": 3.54}}, "run_times": ["r²SCAN+rVV10 relaxation, perturbation theory with a field and Allen–Feldman sums in our DFT code (99 atoms): 421 s on 16 vCPUs (AMD EPYC)."]}